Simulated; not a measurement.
{"formula": "C16H13BrN2O5Pd", "space_group": "P-1", "property": "electric field gradients and quadrupole couplings", "method": {"name": "r²SCAN+rVV10", "program": "dft", "known_error": "In our tests on 74 crystals, 83 quadrupole couplings of various elements lay typically 10% from the measured ones, and within 25% four times in five, though small ones can be far off."}, "notes": ["The gradients are for atoms at rest. Vzz is the tensor's principal value of largest size. A coupling is the size of eQVzz/h, for the isotope's tabulated quadrupole moment Q (Stone, IAEA, INDC(NDS)-0833, 2021). A site's number counts its element's sites in the structure's order.", "Our tests had no ²H, and no ¹⁴N in a molecule. Where water or a CH₃, NH₃ or NH₄ group turns, a measured coupling is an average, and can be far smaller.", "The remaining notes are on the crystal's structure and ground state.", "In a crystal of molecules, the gap in r²SCAN+rVV10 was typically 35 to 45% narrower than by G₀W₀ in our tests."], "caution": "Some of these results are doubtful; see the notes after them.", "values": {"sites": {"N1": {"Vzz_1e21_V_per_m2": 3.51, "asymmetry": 0.91, "isotope": "14N", "quadrupole_coupling_size_MHz": 1.73, "highest_NQR_line_MHz": 1.69}, "N2": {"Vzz_1e21_V_per_m2": 2.82, "asymmetry": 0.98, "isotope": "14N", "quadrupole_coupling_size_MHz": 1.39, "highest_NQR_line_MHz": 1.39}, "H1": {"Vzz_1e21_V_per_m2": 2.74, "asymmetry": 0.09, "isotope": "2H", "quadrupole_coupling_size_MHz": 0.19, "highest_NQR_line_MHz": 0.147}, "H2": {"Vzz_1e21_V_per_m2": 2.76, "asymmetry": 0.09, "isotope": "2H", "quadrupole_coupling_size_MHz": 0.191, "highest_NQR_line_MHz": 0.147}, "H3": {"Vzz_1e21_V_per_m2": 2.77, "asymmetry": 0.09, "isotope": "2H", "quadrupole_coupling_size_MHz": 0.192, "highest_NQR_line_MHz": 0.148}, "H4": {"Vzz_1e21_V_per_m2": 2.81, "asymmetry": 0.06, "isotope": "2H", "quadrupole_coupling_size_MHz": 0.194, "highest_NQR_line_MHz": 0.149}, "H5": {"Vzz_1e21_V_per_m2": 2.72, "asymmetry": 0.1, "isotope": "2H", "quadrupole_coupling_size_MHz": 0.188, "highest_NQR_line_MHz": 0.146}, "H6": {"Vzz_1e21_V_per_m2": 2.9, "asymmetry": 0.06, "isotope": "2H", "quadrupole_coupling_size_MHz": 0.201, "highest_NQR_line_MHz": 0.154}, "H7": {"Vzz_1e21_V_per_m2": 2.9, "asymmetry": 0.07, "isotope": "2H", "quadrupole_coupling_size_MHz": 0.2, "highest_NQR_line_MHz": 0.154}, "H8": {"Vzz_1e21_V_per_m2": 2.83, "asymmetry": 0.03, "isotope": "2H", "quadrupole_coupling_size_MHz": 0.196, "highest_NQR_line_MHz": 0.148}, "H9": {"Vzz_1e21_V_per_m2": 3.0, "asymmetry": 0.1, "isotope": "2H", "quadrupole_coupling_size_MHz": 0.207, "highest_NQR_line_MHz": 0.16}, "H10": {"Vzz_1e21_V_per_m2": 2.64, "asymmetry": 0.07, "isotope": "2H", "quadrupole_coupling_size_MHz": 0.183, "highest_NQR_line_MHz": 0.14}, "H11": {"Vzz_1e21_V_per_m2": 2.64, "asymmetry": 0.07, "isotope": "2H", "quadrupole_coupling_size_MHz": 0.182, "highest_NQR_line_MHz": 0.14}, "H12": {"Vzz_1e21_V_per_m2": 2.8, "asymmetry": 0.04, "isotope": "2H", "quadrupole_coupling_size_MHz": 0.194, "highest_NQR_line_MHz": 0.147}, "H13": {"Vzz_1e21_V_per_m2": 2.82, "asymmetry": 0.04, "isotope": "2H", "quadrupole_coupling_size_MHz": 0.195, "highest_NQR_line_MHz": 0.148}, "Pd": {"Vzz_1e21_V_per_m2": null}, "C1": {"Vzz_1e21_V_per_m2": -3.98, "asymmetry": 0.58}, "C2": {"Vzz_1e21_V_per_m2": 2.98, "asymmetry": 0.92}, "C3": {"Vzz_1e21_V_per_m2": -1.77, "asymmetry": 0.51}, "C4": {"Vzz_1e21_V_per_m2": 5.05, "asymmetry": 0.14}, "C5": {"Vzz_1e21_V_per_m2": -2.9, "asymmetry": 0.46}, "C6": {"Vzz_1e21_V_per_m2": -1.69, "asymmetry": 0.87}, "C7": {"Vzz_1e21_V_per_m2": 2.91, "asymmetry": 0.23}, "C8": {"Vzz_1e21_V_per_m2": 3.43, "asymmetry": 0.17}, "C9": {"Vzz_1e21_V_per_m2": 2.56, "asymmetry": 0.05}, "C10": {"Vzz_1e21_V_per_m2": -1.7, "asymmetry": 0.96}, "C11": {"Vzz_1e21_V_per_m2": 2.88, "asymmetry": 0.18}, "C12": {"Vzz_1e21_V_per_m2": 2.53, "asymmetry": 0.89}, "C13": {"Vzz_1e21_V_per_m2": 1.87, "asymmetry": 0.54}, "C14": {"Vzz_1e21_V_per_m2": 2.81, "asymmetry": 0.24}, "C15": {"Vzz_1e21_V_per_m2": 0.9, "asymmetry": 0.24}, "C16": {"Vzz_1e21_V_per_m2": 5.4, "asymmetry": 0.08}, "O1": {"Vzz_1e21_V_per_m2": -14.4, "asymmetry": 0.15, "isotope": "17O", "quadrupole_coupling_size_MHz": 8.92, "highest_NQR_line_MHz": 2.66}, "O2": {"Vzz_1e21_V_per_m2": 13.1, "asymmetry": 0.03, "isotope": "17O", "quadrupole_coupling_size_MHz": 8.12, "highest_NQR_line_MHz": 2.44}, "O3": {"Vzz_1e21_V_per_m2": 15.6, "asymmetry": 0.26, "isotope": "17O", "quadrupole_coupling_size_MHz": 9.66, "highest_NQR_line_MHz": 2.86}, "O4": {"Vzz_1e21_V_per_m2": 13.8, "asymmetry": 0.24, "isotope": "17O", "quadrupole_coupling_size_MHz": 8.52, "highest_NQR_line_MHz": 2.53}, "O5": {"Vzz_1e21_V_per_m2": 16.3, "asymmetry": 0.78, "isotope": "17O", "quadrupole_coupling_size_MHz": 10.1, "highest_NQR_line_MHz": 2.76}, "Br": {"Vzz_1e21_V_per_m2": 23.2, "asymmetry": 0.47, "Vzz_axis": "towards a neighbouring Pd", "isotope": "79Br", "quadrupole_coupling_size_MHz": 173, "highest_NQR_line_MHz": 89.6}}}, "structure": {"cell": {"a": 9.356, "b": 10.054, "c": 10.367, "alpha": 107.24, "beta": 114.8, "gamma": 101.21}, "sites": [["N", "2i", 0.154, 0.4642, 0.1669], ["N", "2i", 0.3207, 0.5615, 0.8869], ["H", "2i", 0.0204, 0.3401, 0.3725], ["H", "2i", 0.0568, 0.8797, 0.4384], ["H", "2i", 0.1411, 0.942, 0.3302], ["H", "2i", 0.1367, 0.0235, 0.993], ["H", "2i", 0.2801, 0.9459, 0.5141], ["H", "2i", 0.2252, 0.9508, 0.7981], ["H", "2i", 0.3224, 0.1325, 0.7069], ["H", "2i", 0.3391, 0.2326, 0.4376], ["H", "2i", 0.3826, 0.7755, 0.8778], ["H", "2i", 0.3721, 0.7865, 0.6276], ["H", "2i", 0.4131, 0.16, 0.2301], ["H", "2i", 0.4455, 0.6998, 0.4137], ["H", "2i", 0.4466, 0.107, 0.4613], ["Pd", "2i", 0.243, 0.5558, 0.0421], ["C", "2i", 0.0631, 0.3667, 0.2982], ["C", "2i", 0.0931, 0.6332, 0.3612], ["C", "2i", 0.1022, 0.4927, 0.2769], ["C", "2i", 0.1552, 0.887, 0.408], ["C", "2i", 0.1401, 0.3224, 0.1259], ["C", "2i", 0.179, 0.25, 0.0103], ["C", "2i", 0.1746, 0.1036, 0.9519], ["C", "2i", 0.2295, 0.3509, 0.9567], ["C", "2i", 0.225, 0.063, 0.8417], ["C", "2i", 0.2775, 0.3081, 0.8446], ["C", "2i", 0.2775, 0.1638, 0.788], ["C", "2i", 0.3245, 0.4326, 0.8113], ["C", "2i", 0.37, 0.6603, 0.8316], ["C", "2i", 0.4028, 0.5825, 0.722], ["C", "2i", 0.46, 0.2189, 0.4665], ["C", "2i", 0.4885, 0.7652, 0.6487], ["O", "2i", 0.0452, 0.647, 0.4553], ["O", "2i", 0.0881, 0.2593, 0.2034], ["O", "2i", 0.1455, 0.7404, 0.3241], ["O", "2i", 0.3732, 0.4387, 0.7078], ["O", "2i", 0.4569, 0.6115, 0.6316], ["Br", "2i", 0.2975, 0.8354, 0.1334]], "relaxed_in": "r²SCAN+rVV10", "starting_structure": "a measured one from the Crystallography Open Database"}, "ground_state": {"method": "r²SCAN+rVV10", "program": "dft", "energy_above_hull_meV_per_atom": 300, "magnetic_order": "none"}, "notes_on_the_results": {"notes": ["In 10²¹ V/m², Vzz comes out as −3.82 (asymmetry 0.17) at Pd. That isn't given as a value, since it's what is left of large parts that cancel, on which our codes have disagreed.", "By Löwdin's projections, Br's p orbital along the axis of Vzz holds 1.75 electrons, and the two across it 1.95 each on average. These counts move charge from anions to cations, so they compare only between sites with like neighbours, and to about 0.03 electron. In our tests an imbalance of under 0.2 electron followed the gradient poorly.", "Where the asymmetry is near 1, Vzz's sign and axis say little.", "The remaining notes are on the crystal's structure and ground state.", "Its volume ends 8% smaller than in the measured structure from which it began. The calculation leaves out thermal and zero-point expansion."]}, "run_times": {"this_property": ["r²SCAN+rVV10 single point with electric field gradients (76 atoms, 60 k-points): 59 s on 16 vCPUs (Intel Xeon).", "r²SCAN+rVV10 single point (76 atoms, 60 k-points): 96 s on 16 vCPUs (Intel Xeon).", "Together these used 41 vCPU-minutes."]}}